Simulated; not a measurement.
{"formula": "TlPdCl3", "space_group": "Pm-3m", "property": "electric field gradients and quadrupole couplings", "method": {"name": "r²SCAN", "program": "dft", "known_error": "In our tests on 74 crystals, none a known magnet or with a U, 83 quadrupole couplings lay typically 10% from the measured ones, but small ones can be far off, and in four salts with nearly degenerate d orbitals Fe's Mössbauer splittings were mostly 1.6 to 3 times too large."}, "notes": ["The gradients are for atoms at rest. Vzz is the tensor's principal value of largest size. A coupling is the size of eQVzz/h, for the isotope's tabulated quadrupole moment Q (Stone, IAEA, INDC(NDS)-0833, 2021).", "Spin–orbit coupling is left out, which can move the gradients at and beside Tl. In our tests it moved some heavy elements' by next to nothing, and Bi's in Bi₂Se₃ by over half.", "The gradients are those of the magnetic state, whose order, uneven filling of the orbitals or slight distortion can give a site a gradient or an asymmetry that the structure's symmetry forbids. Where it makes a site's atoms differ, the largest is given. An NQR line leaves out the hyperfine field of that order, which would split it.", "The remaining notes are on the crystal's structure and ground state.", "r²SCAN can choose the wrong magnetic order, or give one to a crystal that really has none."], "caution": "The crystal's structure or ground state is in some doubt; see the notes after the results.", "values": {"sites": {"Tl": {"Vzz_1e21_V_per_m2": 0.0}, "Pd": {"Vzz_1e21_V_per_m2": 0.0}, "Cl": {"Vzz_1e21_V_per_m2": 22.1, "asymmetry": 0.0, "Vzz_axis": "along ⟨100⟩ (towards a neighbouring Pd)", "isotope": "35Cl", "quadrupole_coupling_size_MHz": 43.6, "highest_NQR_line_MHz": 21.8}}}, "structure": {"cell": {"a": 4.941}, "sites": [["Tl", "1a", 0, 0, 0], ["Pd", "1b", 0.5, 0.5, 0.5], ["Cl", "3c", 0, 0.5, 0.5]], "relaxed_in": "r²SCAN", "starting_structure": "a calculated one from the Alexandria database"}, "ground_state": {"method": "r²SCAN", "program": "dft", "energy_above_hull_meV_per_atom": 6, "magnetic_order": "antiferromagnetic"}, "notes_on_the_results": {"notes": ["Among the atoms of Cl, Vzz lies along 3 different directions.", "By Löwdin's projections, Cl's p orbital along the axis of Vzz holds 1.60 electrons, and the two across it 1.91 each on average. These counts move charge from anions to cations, so they compare only between sites with like neighbours, and to about 0.03 electron. In our tests such counts followed large changes of a gradient, but not always those of about 10%.", "The remaining notes are on the crystal's structure and ground state.", "An estimate puts this formula's other structure higher. It rests on a stored DFT result in the DFT code's r²SCAN+rVV10, shifted by a fit to the scale of the DFT code's r²SCAN. Only the shift depends on a structure that a learned potential relaxed.", "Without a U, the gap in r²SCAN of a compound with moments on an open d shell can be several times too narrow."]}, "run_times": {"this_property": ["r²SCAN single point with electric field gradients (10 atoms, 6×6×6 k-mesh, spin-polarised): 24 s on 4 vCPUs (Intel Xeon).", "r²SCAN single point (10 atoms, 6×6×6 k-mesh, spin-polarised): 21 s on 4 vCPUs (Intel Xeon).", "Together these used 3.0 vCPU-minutes."]}}